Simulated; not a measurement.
{"formula": "BaScSe2", "space_group": "R-3m", "property": "relaxed structure and formation energy", "method": {"name": "r²SCAN+rVV10", "program": "dft"}, "notes": ["A learned potential took the relaxation's first steps, and DFT finished it. No distortion of lower symmetry was looked for, except any that an order of spins or orbitals brings, so the crystal may be unstable against one.", "The hull is built from a list of measured and predicted phases of these elements, in the same method. Most of those were relaxed by a learned potential and then loosely by DFT, which in a few left the potential's cell as it was.", "In our tests the cohesive energies of 22 transition metals missed by 0.4 eV per atom on average, and a compound carries its elements' errors in proportion.", "The states at the Fermi level are averaged over about 0.1 eV.", "The formation energy is relative to bcc Ba, hcp Sc (ferromagnetic in r²SCAN+rVV10, unlike the real metal; the moments lower that metal by about 40 meV per Sc atom) and trigonal Se.", "Our list of phases has no other structure of this formula, so none was compared."], "structure": {"cell": {"a": 4.111, "c": 21.661}, "sites": [["Ba", "3a", 0, 0, 0], ["Sc", "3b", 0, 0, 0.5], ["Se", "6c", 0, 0, 0.2337]], "relaxed_in": "r²SCAN+rVV10", "before_relaxation": {"source": "a calculated one from the Alexandria database", "space_group": "R-3m", "cell": {"a": 4.161, "c": 21.791}, "sites": [["Ba", "3a", 0, 0, 0], ["Sc", "3b", 0, 0, 0.5], ["Se", "6c", 0, 0, 0.2334]]}}, "values": {"formation_energy_eV_per_atom": -2.047, "energy_above_hull_meV_per_atom": 83, "cohesive_energy_eV_per_atom": 5.01, "band_gap_eV": 0.0, "states_at_fermi_level_per_eV_per_atom": 0.5, "unenhanced_sommerfeld_coefficient_mJ_per_K2_per_mol_of_atoms": 1.17, "density_g_per_cm3": 5.35, "volume_Å3_per_atom": 26.42, "magnetic_order": "none", "dimensions_of_bonding": 3, "is_polar": false, "nearest_neighbours_Å": {"Sc–Se": 2.78, "Ba–Se": 3.21}, "neighbours": {"Ba": "6 Se at 3.21 Å [BaSe₆ octahedron, angles 80 to 100°]", "Sc": "6 Se at 2.78 Å [ScSe₆ octahedron, angles 85 to 95°]", "Se": "3 Sc at 2.78 Å and 3 Ba at 3.21 Å"}, "lowest_mixture_of_other_formulas": [{"formula": "BaSe", "space_group": "Fm-3m", "share_of_atoms": 0.5, "formation_energy_eV_per_atom": -2.395, "structure_is_from": "the Materials Project"}, {"formula": "ScSe", "space_group": "P6_3/mmc", "share_of_atoms": 0.5, "formation_energy_eV_per_atom": -1.866, "structure_is_by_analogy": true}], "energy_above_that_mixture_meV_per_atom": 83}, "notes_on_the_results": {"notes": ["Through its 6 Se, Ba shares edges with 6 Ba and 6 Sc, and corners with 6 Sc. Through its 6 Se, Sc shares edges with 6 Ba and 6 Sc, and corners with 6 Ba.", "The ScSe in the mixture lies 33 meV per atom below a measured form, which is in space group Fm-3m (COD 1537916).", "No lower state came from starting with parallel or opposed spins."], "on_the_method": {"known_error": "On compounds with a large volume per atom in our tests, it missed measured formation enthalpies by 0.06 eV per atom and volumes by 1.7% on average. Its competing phases and elements may have used any of our builds. Put on one zero, their energies agreed within 0.13 meV per atom in nine of ten, but about one magnetic run in fifty ended in another state."}}, "run_times": {"relaxation_and_ground_state": ["The learned potential PET-MAD, first guess at the structure, which DFT may not use (4 atoms): 20 s on 4 vCPUs (AMD EPYC).", "r²SCAN+rVV10 single point, 7 runs: from 5 s (4 atoms, 392 k-points, light settings) to 10 s (8 atoms, 169 k-points, spin-polarised, light settings) on 4 vCPUs (Intel Xeon), summing to 54 s.", "r²SCAN+rVV10 single point, 2 runs (8 atoms, 196 k-points, spin-polarised, light settings): 4 to 7 s each on 16 vCPUs (AMD EPYC).", "r²SCAN+rVV10 relaxation (4 atoms, 392 k-points, 5 steps): 10 s on 4 vCPUs (Intel Xeon).", "r²SCAN+rVV10 relaxation (4 atoms, 2,048 k-points, 3 steps): 9 s on 16 vCPUs (AMD EPYC).", "r²SCAN+rVV10 single point with band energies (4 atoms, 500 k-points, bands at 213 k-points): 9 s on 4 vCPUs (Intel Xeon).", "Together these used 12 vCPU-minutes."]}}